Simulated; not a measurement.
{"material": "amorphous SiO₂/largely crystalline HfO₂ with an oxide layer of 50% Po and 50% Th", "family": "dipole layers between amorphous silica and largely crystalline hafnia", "design": {"dopant": "Th", "codopant": "Po", "share": 50}, "added_cations_1e14_per_cm2": {"Po": 3.63, "Th": 3.63}, "method": "Learned potentials made this structure. NEP89 quenched the two films, and PET-MAD relaxed them, and then, with every mass set to 25 u, melted the middle of the stack at 5000 K, held it at 3200 K for 4.5 ps, cooled it to 1400 K in 9 ps and then to 100 K, and relaxed it. r²SCAN at 500 eV (PAW, Γ point, dipole correction) then relaxed it for up to 12 steps, towards 0.12 eV/Å. Atoms tagged 0 stayed where the potentials put them, and those tagged 2 moved as one body. The undoped stacks' and crystalline oxides' values were calculated beforehand in the DFT code, with the same PAW files. A threshold shift is the vacuum step of a blank, which is the same stack with a layer of HfO₂, less this stack's.", "check_against_measurements": "This method missed its check: for six elements, differences between mean shifts were 0.32 V off, where 0.25 was allowed and predicting no change gives 0.44. That supports a large change's direction, and not its size. The other quantities are unchecked. No measured shift was compared for Po. No measured shift was compared for Th.", "limits": "There is no silicon channel, gate metal or fixed charge, and the layer was put at the interface by hand. The potentials have no explicit long-range electrostatics. PET-MAD's energies favour large dipoles more than r²SCAN's do, so it probably exaggerates differences between layers. The slab's free faces can set its gap. The melt's height is fixed by an assumed volume for each oxide, which the added thickness mostly repeats.", "note": "This is one small glass. Its step scatters from glass to glass by 0.6 to 1.2 V, depending on the layer, so only the mean of many is a prediction. A state's shares are as the DFT code divides it among the atoms, and another division would give other shares.", "zero_of_the_shifts": "The blank only adds HfO₂ to HfO₂, which should shift nothing, yet its vacuum step lies 0.26 ± 0.05 V from that of the stack with no layer, for an unknown cause. So the zero of these shifts is unsure by about that much, and those from the blank were mostly more negative than the measured ones.", "threshold_shift_of_all_cells_V": {"mean": -0.834, "standard_error": 0.07, "cells": 127, "mean_from_the_stack_with_no_layer": -0.569}, "r2SCAN": {"vacuum_step_hafnia_less_silica_eV": 0.281, "slab_gap_eV": 2.022, "highest_filled_state_shares": {"O": 0.94, "Si": 0.0, "Hf": 0.03, "Th": 0.03, "Po": 0.0}, "lowest_empty_state_shares": {"O": 0.48, "Si": 0.04, "Hf": 0.0, "Th": 0.0, "Po": 0.48}, "threshold_shift_V": -1.297, "largest_force_left_eV_per_angstrom": 0.07, "dopants": {"Po": {"effective_coordination_number": 3.7, "oxygen_bond_angstrom": 2.079, "share_of_its_oxygens_on_Si": 0.56, "share_of_its_oxygens_on_Hf": 0.25}, "Th": {"effective_coordination_number": 5.74, "oxygen_bond_angstrom": 2.333, "share_of_its_oxygens_on_Si": 0.36, "share_of_its_oxygens_on_Hf": 0.55}}, "Si_O_Si_bridges": 40, "oxygens_on_one_Si": 16, "O_O_bonds": 0}, "structure_from_the_learned_potentials": {"cell_angstrom": [10.5, 10.5, 30.0], "elements": "O Si O O O Si Si Si Si O O Si O O O O Si O O O O O O Si O Si O O O O O Si O O O O Si O O Si O O Si O Si Si O O O Si Si Si Si O Si Si O Si O O O Si Si O O O O O O O O O O Hf O O O Hf Hf Hf O O O Hf O O O O Hf Hf Hf Hf O Hf Hf O O O O O Hf Hf O O O Hf Hf Hf O O O O O O O Hf O O O O O O O Hf O O Hf Hf Hf O O Hf O O O O Hf O O O O O O Hf O Th O O O O Po O O Po O Th O O O Po Th O O O O Th O Po", "tags": "100111011111110000011000110101110111101010111000010100011101000001110001222211122121211111112122112221212221222211121112211212122111221122112212111111111111111111111111", "positions_angstrom": [[4.437, 8.131, 14.986], [4.524, 10.298, 5.97], [1.972, 4.996, 6.516], [3.21, 10.434, 9.946], [7.933, 1.111, 12.158], [5.166, 9.371, 14.235], [3.104, 3.962, 7.087], [10.4, 4.485, 15.575], [1.092, 8.655, 13.093], [1.275, 8.615, 10.065], [8.355, 4.957, 11.583], [1.87, 9.966, 10.714], [0.908, 2.094, 12.559], [9.593, 2.525, 10.617], [4.598, 0.019, 7.608], [3.506, 0.895, 5.307], [0.924, 6.164, 6.982], [7.426, 4.479, 6.364], [9.435, 8.549, 8.68], [2.592, 5.186, 11.103], [5.313, 9.004, 9.855], [1.912, 10.171, 6.912], [0.801, 6.593, 8.551], [9.848, 1.529, 6.315], [0.994, 9.117, 14.633], [5.276, 8.222, 11.296], [3.828, 8.836, 5.746], [6.932, 2.469, 10.186], [4.62, 3.964, 6.419], [2.672, 2.537, 15.078], [4.304, 3.101, 10.331], [0.083, 7.752, 9.48], [3.237, 8.404, 8.265], [7.48, 6.215, 16.063], [6.998, 5.866, 13.512], [10.375, 2.942, 15.077], [0.684, 2.057, 11.013], [7.57, 10.186, 7.564], [6.65, 7.301, 11.374], [2.565, 8.672, 6.79], [5.276, 9.224, 12.584], [9.697, 3.078, 6.721], [6.96, 5.777, 11.904], [3.957, 7.316, 11.388], [2.999, 6.311, 12.257], [2.15, 1.126, 6.19], [9.974, 0.565, 7.628], [9.91, 5.659, 6.598], [6.497, 2.114, 6.951], [2.972, 4.0, 10.063], [7.138, 0.727, 6.38], [8.187, 1.603, 10.666], [8.919, 4.444, 7.069], [8.658, 4.427, 8.688], [4.135, 9.626, 8.893], [5.824, 3.644, 10.06], [2.116, 9.738, 12.31], [8.155, 6.308, 14.602], [6.092, 4.233, 8.566], [0.781, 0.597, 10.369], [2.488, 2.455, 7.086], [8.942, 10.105, 8.446], [6.124, 3.7, 7.022], [1.508, 7.546, 6.308], [8.492, 1.073, 5.535], [5.894, 4.836, 11.154], [8.511, 0.256, 9.854], [9.748, 6.909, 10.573], [3.309, 4.565, 8.552], [6.03, 0.002, 5.434], [0.724, 1.404, 5.458], [1.61, 3.075, 10.1], [3.696, 2.754, 22.875], [5.446, 3.871, 23.156], [0.199, 5.281, 22.674], [5.439, 5.242, 24.625], [5.471, 4.027, 20.966], [3.791, 9.294, 16.781], [6.914, 5.387, 20.599], [7.198, 1.288, 24.266], [7.196, 0.031, 22.684], [7.496, 9.448, 19.12], [1.944, 10.491, 24.638], [3.691, 10.483, 20.544], [7.193, 8.005, 22.867], [7.26, 1.955, 15.806], [2.17, 0.073, 16.746], [6.734, 9.623, 14.64], [8.201, 5.542, 17.754], [0.608, 9.17, 16.854], [9.167, 8.172, 19.245], [0.306, 5.019, 20.422], [3.684, 5.282, 22.674], [7.219, 0.428, 20.455], [8.949, 3.869, 23.159], [8.942, 5.244, 24.626], [0.286, 9.432, 18.926], [10.198, 9.009, 12.335], [8.951, 10.492, 24.636], [5.446, 10.492, 24.639], [5.443, 9.122, 23.166], [3.453, 5.346, 20.554], [3.693, 0.03, 22.682], [1.973, 9.53, 21.13], [0.198, 2.754, 22.877], [3.689, 6.533, 24.26], [1.946, 3.872, 23.163], [0.253, 0.12, 20.571], [0.197, 0.032, 22.678], [0.192, 8.006, 22.87], [5.45, 2.434, 24.686], [1.938, 7.685, 24.689], [5.478, 9.35, 20.951], [5.262, 1.393, 20.494], [3.852, 9.438, 18.893], [3.697, 1.285, 24.266], [10.09, 0.392, 16.556], [8.826, 4.547, 20.989], [1.845, 6.345, 20.184], [1.948, 2.434, 24.693], [5.444, 7.682, 24.688], [6.908, 4.375, 18.769], [7.086, 1.506, 18.694], [7.191, 6.535, 24.255], [8.999, 0.357, 14.286], [7.188, 5.28, 22.67], [5.544, 2.772, 19.042], [8.944, 9.122, 23.162], [0.198, 1.283, 24.266], [9.176, 8.389, 17.213], [3.583, 3.918, 19.035], [5.585, 8.198, 19.022], [7.2, 2.755, 22.872], [8.939, 7.684, 24.687], [9.07, 1.174, 20.578], [1.979, 4.007, 21.167], [1.942, 9.122, 23.163], [3.691, 8.005, 22.876], [8.731, 7.785, 14.284], [9.775, 6.256, 19.044], [1.942, 5.242, 24.636], [8.947, 2.435, 24.693], [9.228, 9.109, 21.048], [0.192, 6.536, 24.26], [9.518, 4.44, 16.934], [4.82, 2.455, 15.346], [2.061, 1.253, 19.828], [5.817, 9.5, 17.225], [4.297, 0.079, 14.909], [5.134, 6.572, 20.357], [8.087, 2.416, 13.958], [3.661, 5.672, 13.539], [4.431, 1.879, 17.666], [9.878, 4.886, 10.296], [7.381, 6.938, 19.226], [1.132, 1.146, 14.702], [6.142, 2.72, 13.505], [4.597, 7.257, 17.604], [0.588, 3.613, 19.039], [2.147, 2.598, 18.246], [3.454, 6.079, 15.81], [9.41, 5.271, 14.489], [4.76, 4.439, 16.233], [1.334, 5.147, 15.794], [1.664, 7.169, 12.733], [7.804, 10.455, 16.829], [2.228, 7.952, 16.768], [8.263, 9.374, 13.038]]}, "structure_after_r2SCAN": {"cell_angstrom": [10.5, 10.5, 30.0], "elements": "O Si O O O Si Si Si Si O O Si O O O O Si O O O O O O Si O Si O O O O O Si O O O O Si O O Si O O Si O Si Si O O O Si Si Si Si O Si Si O Si O O O Si Si O O O O O O O O O O Hf O O O Hf Hf Hf O O O Hf O O O O Hf Hf Hf Hf O Hf Hf O O O O O Hf Hf O O O Hf Hf Hf O O O O O O O Hf O O O O O O O Hf O O Hf Hf Hf O O Hf O O O O Hf O O O O O O Hf O Th O O O O Po O O Po O Th O O O Po Th O O O O Th O Po", "tags": "100111011111110000011000110101110111101010111000010100011101000001110001222211122121211111112122112221212221222211121112211212122111221122112212111111111111111111111111", "positions_angstrom": [[4.724, 8.087, 14.945], [4.524, 10.298, 5.97], [1.972, 4.996, 6.516], [3.207, 10.458, 9.906], [7.918, 1.072, 12.18], [5.39, 9.335, 14.166], [3.104, 3.962, 7.087], [10.662, 4.483, 15.376], [1.279, 8.588, 13.077], [1.3, 8.608, 10.02], [8.356, 4.888, 11.524], [1.897, 9.941, 10.705], [1.103, 2.062, 12.543], [9.639, 2.499, 10.703], [4.598, 0.019, 7.608], [3.506, 0.895, 5.307], [0.924, 6.164, 6.982], [7.426, 4.479, 6.364], [9.435, 8.549, 8.68], [2.666, 5.13, 11.11], [5.348, 9.02, 9.809], [1.912, 10.171, 6.912], [0.801, 6.593, 8.551], [9.848, 1.529, 6.315], [1.246, 9.049, 14.61], [5.367, 8.184, 11.223], [3.828, 8.836, 5.746], [6.992, 2.468, 10.17], [4.62, 3.964, 6.419], [2.896, 2.462, 15.332], [4.337, 3.047, 10.293], [0.086, 7.749, 9.486], [3.237, 8.404, 8.265], [7.743, 6.123, 16.032], [7.127, 5.96, 13.473], [10.589, 2.914, 14.955], [0.746, 2.03, 11.027], [7.57, 10.186, 7.564], [6.716, 7.235, 11.248], [2.565, 8.672, 6.79], [5.435, 9.169, 12.516], [9.697, 3.078, 6.721], [6.988, 5.747, 11.89], [4.037, 7.293, 11.284], [3.159, 6.268, 12.217], [2.15, 1.126, 6.19], [9.974, 0.565, 7.628], [9.91, 5.659, 6.598], [6.497, 2.114, 6.951], [3.007, 3.96, 10.056], [7.138, 0.727, 6.38], [8.216, 1.584, 10.711], [8.919, 4.444, 7.069], [8.658, 4.427, 8.688], [4.135, 9.626, 8.893], [5.855, 3.619, 10.062], [2.266, 9.683, 12.262], [8.339, 6.272, 14.55], [6.092, 4.233, 8.566], [0.784, 0.561, 10.389], [2.488, 2.455, 7.086], [8.942, 10.105, 8.446], [6.124, 3.7, 7.022], [1.508, 7.546, 6.308], [8.492, 1.073, 5.535], [5.904, 4.796, 11.168], [8.536, 0.259, 9.856], [9.756, 6.873, 10.553], [3.309, 4.565, 8.552], [6.03, 0.002, 5.434], [0.724, 1.404, 5.458], [1.622, 3.062, 10.069], [4.155, 2.609, 22.836], [5.905, 3.726, 23.118], [0.658, 5.136, 22.636], [5.898, 5.096, 24.586], [5.966, 3.876, 20.919], [4.143, 9.196, 16.801], [7.392, 5.232, 20.562], [7.658, 1.143, 24.227], [7.655, -0.114, 22.645], [7.888, 9.311, 19.062], [2.404, 10.346, 24.599], [4.128, 10.358, 20.538], [7.652, 7.86, 22.828], [7.554, 1.854, 15.732], [2.509, -0.027, 16.763], [6.957, 9.628, 14.537], [8.585, 5.5, 17.696], [0.958, 9.069, 16.84], [9.562, 8.059, 19.226], [0.757, 4.857, 20.339], [4.143, 5.136, 22.636], [7.671, 0.273, 20.43], [9.408, 3.724, 23.12], [9.401, 5.099, 24.587], [0.664, 9.331, 18.884], [10.389, 8.896, 12.31], [9.41, 10.347, 24.597], [5.905, 10.347, 24.6], [5.902, 8.977, 23.127], [3.902, 5.179, 20.514], [4.152, -0.115, 22.643], [2.418, 9.384, 21.085], [0.657, 2.609, 22.838], [4.148, 6.388, 24.221], [2.405, 3.727, 23.124], [0.708, -0.008, 20.547], [0.656, -0.113, 22.639], [0.651, 7.861, 22.831], [5.909, 2.289, 24.647], [2.397, 7.54, 24.651], [5.904, 9.202, 20.908], [5.718, 1.254, 20.443], [4.267, 9.33, 18.867], [4.156, 1.14, 24.227], [10.421, 0.294, 16.469], [9.286, 4.371, 20.944], [2.312, 6.168, 20.082], [2.408, 2.289, 24.654], [5.903, 7.537, 24.649], [7.379, 4.242, 18.703], [7.547, 1.356, 18.647], [7.65, 6.39, 24.216], [9.298, 0.28, 14.169], [7.648, 5.135, 22.632], [6.02, 2.64, 19.007], [9.403, 8.977, 23.123], [0.657, 1.138, 24.227], [9.55, 8.25, 17.176], [4.078, 3.746, 19.013], [5.959, 8.037, 18.997], [7.659, 2.61, 22.833], [9.398, 7.539, 24.648], [9.514, 1.029, 20.54], [2.419, 3.846, 21.112], [2.401, 8.977, 23.124], [4.15, 7.86, 22.837], [8.933, 7.752, 14.274], [10.174, 6.146, 19.041], [2.402, 5.097, 24.598], [9.406, 2.29, 24.654], [9.648, 8.974, 21.015], [0.651, 6.391, 24.221], [9.921, 4.484, 16.809], [5.105, 2.386, 15.324], [2.504, 1.122, 19.815], [6.182, 9.383, 17.156], [4.527, 0.051, 14.812], [5.572, 6.413, 20.296], [8.346, 2.375, 13.936], [3.938, 5.669, 13.446], [4.919, 1.764, 17.576], [9.873, 4.87, 10.291], [7.785, 6.82, 19.192], [1.369, 1.092, 14.742], [6.47, 2.966, 13.544], [4.921, 7.16, 17.558], [1.08, 3.539, 18.873], [2.637, 2.444, 18.212], [3.725, 6.034, 15.746], [9.538, 5.174, 14.318], [5.004, 4.357, 16.172], [1.572, 5.211, 15.427], [1.833, 7.104, 12.713], [8.13, 10.34, 16.805], [2.56, 7.858, 16.724], [8.478, 9.32, 13.024]]}, "run_times": ["melt and quench of 2 cells with the learned potential PET-MAD, 64 runs (168 atoms): 4,283 to 6,099 s each on 4 vCPUs (AMD EPYC).", "r²SCAN relaxation, 128 runs (168 atoms): 510 to 3,477 s each on 16 vCPUs (AMD EPYC, Intel Xeon).", "HSE06 single point, 4 runs (168 atoms): 760 to 1,526 s each on 16 vCPUs (AMD EPYC, Intel Xeon)."]}